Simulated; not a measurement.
{"formula": "Sm2Mo2O7", "space_group": "I4_1/a", "property": "lattice thermal conductivity", "of": {"temperature_K": 600}, "method": {"name": "the phonons' Boltzmann equation with three-phonon, four-phonon and isotope scattering but none by spins, and wave-like tunnelling between branches, on forces from r²SCAN+U", "program": "Our DFT code, phono3py 4.13 and FourPhonon 1.3, with our own scripts for the force constants", "known_error": "Our test against measurement left out runs that failed such a check."}, "notes": ["The crystal is taken as perfectly ordered, and any mixing of its elements on one kind of site, as in a solid solution, would usually lower the conductivity, and greatly if their masses differ widely.", "The forces are those of the ferromagnetic state that was calculated, at 0 K. Heat that the spins carry is left out, and so is their scattering of phonons. That scattering would lower the lattice's part, above all where the spins are disordered. In our test at 300 K, MnF₂, MnO and MnTe, and NiO and Fe₂O₃ with a U, came out at 0.7 to 1.4 times their measured conductivities, but Cr₂O₃ at 3.4 times.", "Wavevectors q are in the reciprocal axes of the conventional cell.", "Our tests of these vibrations against measurement had no crystal with a partly filled 4f shell in the core.", "The remaining notes are on the crystal's structure and ground state.", "Sm is calculated as trivalent, with its 4f electrons held in the core, so their moment and levels are left out. Its PAW file is pslibrary's, regenerated with an added f projector that was set by agreement with VASP.", "Sm's empty 4f level may really lie below the conduction band, and narrow the gap.", "The gap in r²SCAN+U may be too narrow, but a U on Mo or W can also open a gap in a crystal that is really a metal.", "r²SCAN+U can choose the wrong magnetic order, or give one to a crystal that really has none.", "With a U, an order of the d orbitals can distort a crystal far more than it really does."], "caution": "Some of these results are doubtful; see the notes after them.", "values": {"conductivity_W_per_m_K": null}, "structure": {"origin_choice": 2, "cell": {"a": 7.381, "c": 10.414}, "sites": [["Sm", "8c", 0, 0, 0], ["Mo", "8d", 0, 0, 0.5], ["O", "4a", 0, 0.25, 0.125], ["O", "8e", 0, 0.25, 0.4164], ["O", "16f", 0.2081, 0.0383, 0.6322]], "relaxed_in": "r²SCAN+U (U = 2.7 eV on Mo)", "starting_structure": "a calculated one from the Materials Project"}, "ground_state": {"method": "r²SCAN+U", "program": "our DFT code", "energy_above_hull_meV_per_atom": 0, "magnetic_order_without_4f_moments": "ferromagnetic"}, "notes_on_the_results": {"notes": ["The conductivity isn't settled, since the fitted force constants miss the cubic forces by 29.0%, where the limit is 25%. That is a failure of the fit, which in a magnet or a metal can come of the electrons changing their state as the atoms move.", "Its phonons' widths are on average 11.5% of their frequencies, where we trust this perturbation theory only up to 8%. The solution itself came to 1.33 W/(m K), as a mean over directions. That and the figures below may be far off, and count as no values. In our tests, crystals that were too anharmonic mostly came out at 0.4 to 0.9 times their measured conductivities, but CuI at 4 times. The force constants were fitted to the forces in 64 randomly displaced supercells, with Born charges found by perturbation theory in our DFT code with PBEsol+U, on the crystal as relaxed in that, with a U of 4.38 eV on Mo.", "By direction, the solution came to 1.38 W/(m K) in the plane of a and b, and 1.22 along c.", "The heat capacity is 3.01 MJ/(m³ K). In displacements as large as classical thermal motion's, the cubic forces are 21% of the harmonic ones. The strongest bonds set that figure, which says little of a loosely held atom. Over all the modes, most of which carry little heat, the phonons' widths are on average 11.5% of their frequencies. Four-phonon collisions make 24% of the scattering of those that carry the heat.", "Half of the heat is carried by phonons below 59 cm⁻¹, and nine tenths below 295, in a spectrum that reaches 708. Half is carried by free paths of over 6.4 nm, in modes that hold 0.37% of the heat capacity. Half is carried by phonons that are faster than 2.9 km/s, and half by those that live longer than 1.2 ps. These medians follow whichever modes still carry the heat, so more scattering can raise them.", "By frequency, in steps of 50 cm⁻¹ from zero, the shares of the heat are 46, 22, 7, 8, 4, 3, 1, 3 and 2%, with 3% above 450. By branch, counted from the lowest at each wavevector, the first 6 carry 16, 32, 2, 1, 2 and 12%, and the other 60 together 35%.", "These are the 8 modes with the largest shares of the heat on this mesh of 250 wavevectors, each with its number of equivalent wavevectors, its frequency, speed and lifetime, and their joint share: branch 2 at q = (1/5, 0, 0), ×4, 31 cm⁻¹, 3.1 km/s, 18 ps, 15.1%; branch 2 at q = (1/5, 0, 1/5), ×8, 37 cm⁻¹, 2.9 km/s, 6.1 ps, 6.7%; branch 6 at q = (1/5, 0, 1/5), ×8, 70 cm⁻¹, 5.6 km/s, 1.2 ps, 4.7%; branch 1 at q = (1/5, 0, 0), ×4, 30 cm⁻¹, 3.2 km/s, 4.9 ps, 4.2%; branch 1 at q = (0, 0, 1/5), ×2, 24 cm⁻¹, 3.5 km/s, 13 ps, 4.0%; branch 2 at q = (0, 0, 1/5), ×2, 24 cm⁻¹, 3.5 km/s, 13 ps, 4.0%; branch 6 at q = (1/5, 1/5, 0), ×4, 80 cm⁻¹, 5.3 km/s, 1.9 ps, 3.5%; branch 1 at q = (1/5, 0, 1/5), ×8, 37 cm⁻¹, 2.9 km/s, 2.9 ps, 3.1%. The modes nearest Γ also stand for the longer waves that the mesh misses, so their shares, and those of the lowest frequencies, depend on the mesh. The four-phonon rates are sampled at random, so the lifetime and share of a mode that is scattered mostly that way can be far off.", "It would be 25% higher without four-phonon scattering, the same with one isotope of each element, and the same by relaxation times. Tunnelling between modes gives 55% of it, or 0.74 W/(m K), which is left out of the shares of the heat above. Our own correction for the longest sound waves, which phono3py's mesh samples poorly, gives 9% of the conductivity. In grains of 100 nm, whose walls scatter every phonon, it is 1.25 W/(m K), or 94% as much. That includes 0.74 W/(m K) of tunnelling, which was calculated again with the walls' scattering added to the modes' widths. Of the heat in those grains, tunnelling aside, half is carried below 70 cm⁻¹ and nine tenths below 332, and the lowest three branches carry 43%. With tunnelling, the conductivity within such a grain is 1.29 W/(m K) along a, 1.29 along b and 1.16 along c. Tunnelling isn't calculated again for the mean values without four-phonon scattering and with one isotope of each element, but is held at 0.74 W/(m K).", "By the fitted force constants, the lowest optical mode at Γ is 52 cm⁻¹, with 97% of its kinetic energy on Sm; and the lowest mode of the waves that double the cell, at q = (1/2, 0, 1/2), is 55 cm⁻¹, with 99% of its kinetic energy on Sm. A mode can be low because its atoms are heavy, so these shares needn't show which atom is held most loosely.", "At 600 K its phonons are strongly damped. Heat then also shifts their frequencies, which is left out, and can change the value by a third or more. The 4f levels of Sm, which scatter phonons and hold heat in a real crystal, are left out.", "A separate calculation of its harmonic spectrum, by frozen waves, found no imaginary mode at its own wavevectors.", "The remaining notes are on the crystal's structure and ground state.", "The crystal's relaxation began in space group Fd-3m with 22 atoms in the primitive cell, and didn't keep that symmetry.", "The gap depends on the magnetic order: on the k-points of the final runs in r²SCAN+U, an order with opposed spins at +13.8 meV per Mo has a gap about 0.3 eV wider than the given order's."]}, "run_times": {"this_property": ["Drawing of randomly displaced supercells: 3 s on 4 vCPUs (Intel Xeon).", "Our DFT code, r²SCAN+U single point, 68 runs (spin-polarised): from 39 s (66 atoms, 9 k-points) to 17 min (110 atoms, 16 k-points) on 16 vCPUs, summing to 2.7 h.", "Our DFT code, PBEsol+U single point, 4 runs (22 atoms, 3×3×3 k-mesh, spin-polarised): from 10 s (light settings) to 19 s on 4 vCPUs (AMD EPYC), summing to 53 s.", "Our DFT code, PBEsol+U single point (22 atoms, 6×6×6 k-mesh, spin-polarised): 21 s on 16 vCPUs (AMD EPYC).", "Our DFT code, PBEsol+U search for the lowest filling of the orbitals, 2 runs (22 atoms, 2×2×2 k-mesh, spin-polarised, light settings): 9 to 52 s each on 4 vCPUs (AMD EPYC).", "Our DFT code, PBEsol+U relaxation, 2 runs (22 atoms, spin-polarised): 28 s (5×5×5 k-mesh, 2 steps) and 79 s (4×4×4 k-mesh, 9 steps) on 16 vCPUs (AMD EPYC).", "Our DFT code, PBEsol+U single point with band energies, 3 runs (22 atoms, 5×5×5 k-mesh, spin-polarised): from 19 s (bands at 46 k-points) to 27 s (bands at 83 k-points) on 16 vCPUs (AMD EPYC), summing to 65 s.", "Our DFT code, PBEsol+U DFPT permittivity and Born charges with their ground state (22 atoms, 75 k-points, 144-point k-mesh for the field's response in a reduced basis, spin-polarised): 3.1 min on 16 vCPUs (AMD EPYC).", "phono3py and FourPhonon, phonon Boltzmann transport with three-phonon scattering and randomly sampled four-phonon processes, after a fit of force constants to given forces (22 atoms, 250 three-phonon q-points): 4.8 min on 16 vCPUs (AMD EPYC).", "Together these used 47 vCPU-hours."]}}